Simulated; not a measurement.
{"formula": "MoO3", "space_group": "Pnma", "property": "refractive index and optical absorption", "method": {"name": "r²SCAN+rVV10 by independent particles, moved to HSE06's gap, without excitons, local fields, phonons or spin–orbit coupling", "program": "dft", "known_error": "In our tests on 54 crystals with direct gaps over 1.2 eV, it missed the refractive index measured below the gap by 3% on average, while Abbe numbers were about a quarter too high, and absorption near the edge was often only half the measured."}, "notes": ["Local fields would lower the index and the absorption most for light polarised perpendicular to its layers. In our tests on four layered semiconductors, that index less the one within the layers was 0.2 to 0.6 too high, so a large birefringence may be half the real one, and a small one many times too small or of the wrong sign.", "The onsets share the error of HSE06's gap. In our tests on 25 oxides of early transition metals to which it gave 2 to 4 eV, HSE06 missed the measured gap, mostly an edge of absorption, by 0.4 eV on average, and was usually too wide.", "The remaining notes are on the crystal's structure and ground state.", "A real form can lie above another if it is made at high pressure or temperature. DFT can also misrank two forms, as r²SCAN puts rutile above anatase, and hcp Co above bcc.", "The gap in r²SCAN+rVV10 is typically 20 to 30% too narrow, by our tests."], "caution": "The crystal's structure or ground state is in some doubt; see the notes after the results.", "values": {"refractive_index_at_long_wavelengths": 2.32, "electronic_permittivity": 5.38, "refractive_index_at_589_nm": 2.41, "refractive_index_at_589_nm_by_polarisation": {"along a": 2.4, "along b": 2.36, "along c": 2.47}, "birefringence_at_long_wavelengths": 0.113, "birefringence_at_589_nm": 0.116, "abbe_number": 20, "onset_of_direct_absorption_at_1_per_μm_eV": 4.29, "onset_above_band_gap_eV": 1.01, "onset_of_direct_absorption_at_10_per_μm_eV": 4.42, "direct_absorption_at_589_nm_per_μm": 0, "efficiency_of_an_ideal_solar_cell_0.5_μm_thick_by_direct_absorption_percent": 0.0}, "measured": ["The measured optical gap is about 3.2 eV, taking the gap as indirect, at an unstated temperature, by diffuse reflectance, on a nanocrystalline film, taken here to be of the form with space group Pnma (Lou et al., Scientific Reports, 2014).", "Another published value of the optical gap is 2.97 eV, taking the transition as indirect, at an unstated temperature, from a Tauc plot, on a film, taken here to be of the form with space group Pnma (de Melo et al., arXiv:2104.10245, 2021).", "The measured refractive index is 1.99, for light polarised along a, at 900 nm, by spectroscopic ellipsometry (quoted by Debnath and Saha, RSC Advances, 2026). In this crystal's measurements the axes have been renamed where needed, so that a, b and c should be those of about 13.86, 3.70 and 3.96 Å. The papers and the calculated cell may name them otherwise.", "A measured optical gap includes the effect of vibrations, which usually narrow it, by as much as 1 eV in the widest gaps. The exciton's binding lowers it too, and only some calculations include that. It can lie above a calculated one where the gap is indirect or forbidden, or where it is read from a Tauc plot, which depends on the kind of transition that is assumed.", "An index that is measured with visible or near-infrared light lies above its long-wavelength limit, and the more so the nearer the light is to the gap.", "Measured: electronic permittivity 5.31.", "Measured: electronic permittivity 5.7.", "Measured: refractive index 2.3."], "structure": {"cell": {"a": 13.766, "b": 3.677, "c": 3.907}, "sites": [["Mo", "4c", 0.105, 0.25, 0.0779], ["O", "4c", 0.0889, 0.25, 0.5205], ["O", "4c", 0.2256, 0.25, 0.0345], ["O", "4c", 0.4338, 0.25, 0.4999]], "relaxed_in": "r²SCAN+rVV10", "starting_structure": "a measured one from the Crystallography Open Database"}, "ground_state": {"method": "r²SCAN+rVV10", "program": "dft", "energy_above_hull_meV_per_atom": 24, "magnetic_order": "none"}, "notes_on_the_results": {"notes": ["Every transition is moved up by 1.04 eV, which makes the least direct gap 4.23 eV, as in HSE06. The band gap in HSE06 is 3.28 eV, and without phonons nothing is absorbed between the two.", "The transition across r²SCAN+rVV10's least direct gap, at Γ, is forbidden or nearly so: its Kane energy 2|p|²/m is under 0.01 eV. The first transition at that point whose mean Kane energy is 1 eV or more lies 0.09 eV higher.", "Some polarisation reaches 1 per μm at 4.27 eV, and at 4.43 eV all of them do, a spread of 0.15 eV. By axis, it is first reached at 4.43 eV along a, 4.27 eV along b and 4.39 eV along c.", "Up to 11 eV, the mean ε₂, smoothed, has peaks of 12 at 5.9 eV and 7.6 at 9.2 eV.", "The remaining notes are on the crystal's structure and ground state.", "The crystal lies 24 meV per atom above another structure of this formula, in space group P2_1/c."]}, "run_times": {"this_property": ["HSE06 single point with band energies (16 atoms, 50 k-points, bands at 2 k-points): 32 s on 16 vCPUs (AMD EPYC).", "r²SCAN+rVV10 single point with independent-particle optics, 2 runs (16 atoms, 84 k-points): 23 s (1 k-point for the optics, 45 empty bands) and 3.1 min (65 empty bands) on 4 vCPUs.", "Together these used 23 vCPU-minutes."]}}